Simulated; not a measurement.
{"formula": "CsKZrS3", "space_group": "C2/c", "property": "effective masses", "method": {"name": "r²SCAN+rVV10 without spin–orbit coupling or phonons, as the bare bands' conductivity masses, averaged over each edge's carriers at 300 K", "program": "The DFT code and BoltzTraP2 26.3.1", "known_error": "In our tests against HSE06 with spin–orbit coupling, r²SCAN's mean masses were 8% off for the electrons of 12 semiconductors and 13% off for the holes of nine, which were mostly too light."}, "notes": ["A carrier's mass is the harmonic mean over directions.", "The distance to the next band is the least at one k-point, among the states within 0.1 eV of the edge.", "Values are capped at 50 mₑ. A heavier mass is only rough, and the interpolation's noise can make it far too light.", "Coordinates of k are in the reciprocal axes of the conventional cell.", "The remaining notes are on the crystal's structure and ground state.", "The gap in r²SCAN+rVV10 is typically 20 to 30% too narrow, by our tests."], "structure": {"cell": {"a": 7.427, "b": 14.812, "c": 6.937, "beta": 102.75}, "sites": [["Cs", "4e", 0, 0.2561, 0.25], ["K", "4e", 0, 0.5879, 0.25], ["Zr", "4e", 0, 0.9522, 0.25], ["S", "4e", 0, 0.792, 0.25], ["S", "8f", 0.2179, 0.0408, 0.5029]], "relaxed_in": "r²SCAN+rVV10", "starting_structure": "a calculated one from the Alexandria database"}, "values": {"electron_mass_mₑ": 2.2, "electron_masses_by_direction_mₑ": {"at 6° from [10−1]": 1.2, "at 2° from [101]": 3.0, "along b": 4.7}, "electron_density_of_states_mass_mₑ": 3.4, "effective_density_of_conduction_states_at_300_K_per_cm3": 1.6e+20, "conduction_bottom_at": "near k = (0.22, 1, 0.28)", "distance_to_the_next_conduction_band_eV": 0.29, "hole_mass_mₑ": 1.7, "hole_masses_by_direction_mₑ": {"at 15° from c": 0.84, "at 15° from the normal to the bc plane": 1.7, "along b": "over 50"}, "hole_density_of_states_mass_mₑ": 3.3, "effective_density_of_valence_states_at_300_K_per_cm3": 1.5e+20, "valence_top_at": "Γ", "distance_to_the_next_valence_band_eV": 0.06}, "ground_state": {"method": "r²SCAN+rVV10", "program": "dft", "energy_above_hull_meV_per_atom": 22, "magnetic_order": "none"}, "notes_on_the_results": {"notes": ["Holes, whose edge lies at Γ: 0.84 mₑ at 15° from c, 1.73 at 15° from the normal to the bc plane and 220 along b, with a harmonic mean of 1.69. Their density-of-states mass, with all bands and valleys, is 3.35 mₑ. At the edge's own wavevector, the next band lies 0.11 eV lower. Among the states within 0.1 eV of the edge, that vertical distance falls to about 0.06 eV."]}, "run_times": {"this_property": ["r²SCAN+rVV10 single point with band energies, 6 runs (12 atoms, 24 k-points): from 7 s (bands at 110 k-points) to 24 s (bands at 320 k-points) on 16 vCPUs, summing to 86 s.", "r²SCAN+rVV10 single point with band energies (12 atoms, 24 k-points, bands at 2 k-points): 5 s on 4 vCPUs (AMD EPYC).", "BoltzTraP2, band interpolation and Boltzmann transport (12 atoms, 5 bands, 663 irreducible k-points): 19 s on 4 vCPUs (AMD EPYC).", "Together these used 25 vCPU-minutes."]}}